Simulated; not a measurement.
{"formula": "SrLaTa2O3N3", "space_group": "P1", "property": "large polarons", "method": {"name": "r²SCAN, by Fröhlich's model and Feynman's solution of it, from the band masses, the Born charges and the vibrations at Γ", "program": "dft", "known_error": "In our tests on six simple semiconductors and halides, the electrons' coupling lay within 20% of the value that follows from measurements in five (listed by Devreese, arXiv:cond-mat/0004497) and was half of it in CuCl (whose measured phonon we took from memory), and holes, edges of d or f bands and compounds of Pb, Bi or Po weren't tested."}, "notes": ["Spin–orbit coupling is left out. Where an edge is made of the levels of Ta, other than s levels, it can change that carrier's mass severalfold, and the other values change with the mass.", "Masses are in electron masses, at the polar phonons' energy from each band edge, and α is the Fröhlich coupling. The model leaves out short-range forces, which can trap a carrier whatever its α.", "Here k is in the reciprocal vectors of the cell that is given.", "The remaining notes are on the crystal's structure and ground state.", "The gap in r²SCAN is typically 20 to 30% too narrow, by our tests."], "caution": "Some of these results are doubtful; see the notes after them.", "values": {"electron_frohlich_coupling": 1.66, "electron_polaron_binding_meV": 115, "electron_polaron_mass_m_e": 0.93, "hole_frohlich_coupling": 2.72, "hole_polaron_binding_meV": 193, "hole_polaron_mass_m_e": 3.3, "mean_longitudinal_polar_phonon_meV": 68}, "structure": {"cell": {"a": 5.646, "b": 5.652, "c": 8.292, "alpha": 89.95, "beta": 89.92, "gamma": 89.09}, "sites": [["Sr", "1a", 0, 0, 0], ["Sr", "1a", 0.5019, 0.5237, 0.4972], ["La", "1a", 0.505, 0.4974, 0.9989], ["La", "1a", 1.0023, 0.0331, 0.5009], ["Ta", "1a", 0.0063, 0.5191, 0.755], ["Ta", "1a", 0.4925, 0, 0.7563], ["Ta", "1a", 0.505, 0.0224, 0.2557], ["Ta", "1a", 0.9945, 0.5061, 0.2555], ["O", "1a", 0.1999, 0.2154, 0.7583], ["O", "1a", 0.214, 0.2238, 0.2126], ["O", "1a", 0.2932, 0.7127, 0.2142], ["O", "1a", 0.7055, 0.2941, 0.7195], ["O", "1a", 0.786, 0.8013, 0.7069], ["O", "1a", 0.7949, 0.8043, 0.2647], ["N", "1a", 0.0307, 0.4905, 0.4858], ["N", "1a", 0.2871, 0.7149, 0.7561], ["N", "1a", 0.4413, 0.0126, 0.4845], ["N", "1a", 0.53, 0.0046, 0.9855], ["N", "1a", 0.7158, 0.2934, 0.2516], ["N", "1a", 0.9438, 0.5239, 0.985]], "relaxed_in": "r²SCAN", "starting_structure": "a calculated one from the Materials Project"}, "ground_state": {"method": "r²SCAN", "program": "dft", "energy_above_hull_meV_per_atom": 44, "magnetic_order": "none"}, "notes_on_the_results": {"notes": ["ε∞ is 7.17 and ε₀ is 103, and 1/ε∞ − 1/ε₀, as a mean over directions, is 0.130. The longitudinal polar modes that screen most lie between 50 and 101 meV.", "Electrons, at Γ: the conductivity mass is 0.62, and α uses ⟨√m⟩² = 0.78. Summed over the polar modes, α is 1.66, and with a mean phonon of 68 meV the length √(ħ/2mω) is 8.5 Å. The polaron is bound by 115 meV, and its mass is 0.93. With the band's anisotropy, the coupling is taken to add to the polaron's mass as α = 2.11 would in a round band. By direction and band, the masses run from about 0.35 to 4.4 or more, so one mass stands for them only roughly.", "Holes, at a point near k = (0.13, −0.12, 0.01): the conductivity mass is 1.5, and α uses ⟨√m⟩² = 2.0. Summed over the polar modes, α is 2.72, and with a mean phonon of 68 meV the length √(ħ/2mω) is 5.3 Å. The polaron is bound by 193 meV, and its mass is 3.3. With the band's anisotropy, the coupling is taken to add to the polaron's mass as α = 3.53 would in a round band. By direction and band, the masses run from about 0.79 to 15 or more, so one mass stands for them only roughly. So heavy a carrier, with so short a length, may really be a small polaron, which this model doesn't describe. At Γ the valence bands are within 0.02 eV of this edge, which a parabola with that conductivity mass wouldn't be, so the holes' values are rough.", "With so narrow a calculated gap, ε∞ and a light band's mass can be far off, and the polarons' values with them."]}, "run_times": {"this_property": ["r²SCAN DFPT Γ-point phonons, permittivity and Born charges with their ground state (20 atoms, 90 k-points, further k-points of its own for the field's response): 2.9 min on 16 vCPUs (Intel Xeon).", "r²SCAN DFPT Γ-point phonons with their ground state (20 atoms, 350 k-points): 14 min on 16 vCPUs (Intel Xeon).", "r²SCAN single point with band energies, 2 runs (20 atoms, 36 k-points): 22 s (bands at 189 k-points) and 57 s (bands at 392 k-points) on 16 vCPUs.", "Together these used 4.8 vCPU-hours."]}}